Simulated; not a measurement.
{"formula": "Hf2Mn3Fe", "space_group": "R-3m", "property": "vacancy", "of": {"defect": "Fe vacancy", "charge": 0}, "method": {"name": "r²SCAN supercell, relaxed in a fixed cell", "program": "dft", "known_error": "In 25 pure metals the vacancy's energy was 0.3 eV from the measured one on average and up to 1.1 eV off; no alloy or metallic compound was checked, and of magnetic compounds only two oxides, whose O vacancies were 0.3 and 0.9 eV too high."}, "notes": ["It is in an antiferromagnetic supercell of 48 atoms that repeats every 10.0 Å.", "In the compound the chemical potential of Fe is at most its element's, and wherever it is lower, the vacancy costs less by as much.", "The values leave out spin–orbit coupling.", "The remaining notes are on the crystal's structure and ground state.", "r²SCAN puts the magnetic metals Cr, Fe and Co too low in energy beside many of their compounds, so one that has been made can seem unstable, most of all where that element is among its competing phases.", "A non-collinear magnetic order, of which none was calculated, may be lower.", "r²SCAN can give a metal moments that are too large, or that the real one lacks, and can choose the wrong order."], "caution": "The crystal's structure or ground state is in some doubt; see the notes after the results.", "values": {"formation_energy_with_its_atom_put_in_its_element_eV": 2.18, "the_same_with_no_atom_moved_eV": 2.35, "element_as": "ferromagnetic bcc Fe (space group Im-3m)", "change_of_net_moment_muB": 0.3}, "structure": {"cell": {"a": 5.05, "c": 12.414}, "sites": [["Hf", "6c", 0, 0, 0.3742], ["Mn", "9d", 0.5, 0, 0.5], ["Fe", "3a", 0, 0, 0]], "relaxed_in": "r²SCAN", "starting_structure": "a calculated one from the Alexandria database"}, "ground_state": {"method": "r²SCAN", "program": "dft", "energy_above_hull_meV_per_atom": 72, "magnetic_order": "antiferromagnetic"}, "notes_on_the_results": {"notes": ["Relaxing moves the nearest atoms: 6 Mn by under 0.01 Å on average; 4 Hf by 0.07 Å outwards.", "A learned potential (PET-OMat) gave DFT its first guess, and found no other low minimum by pushing the atoms around this vacancy.", "The remaining notes are on the crystal's structure and ground state.", "In its magnetic order, a distortion strains the crystal by up to 1.1% and shifts atoms by up to 0.09 Å, which is averaged out in the structure that is given."]}, "run_times": {"this_property": ["The learned potential PET-OMat, relaxations of a supercell with a vacancy (47 atoms, 1 defect position): 33 s on 16 vCPUs (AMD EPYC).", "r²SCAN relaxation in a fixed cell, 2 runs (3×3×3 k-mesh, spin-polarised): 3.0 min (48 atoms, 5 steps) and 4.9 min (47 atoms, 6 steps) on 16 vCPUs (Intel Xeon).", "r²SCAN single point, 3 runs (spin-polarised): from 53 s (47 atoms, 3×3×3 k-mesh) to 7.8 min (47 atoms, 192 k-points) on 16 vCPUs, summing to 10 min.", "r²SCAN single point (12 atoms, 108 k-points, spin-polarised): 56 s on 4 vCPUs (Intel Xeon).", "Together these used 5.1 vCPU-hours.", "Its runs, timed or not, include those on the perfect crystal, but not any shared ones behind its element's energy."]}}